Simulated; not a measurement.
{"reaction": "[Cu(H₂O)₆]²⁺ + C₅H₇O₂⁻ ⇌ [Cu(C₅H₇O₂)(H₂O)₄]⁺ + 2 H₂O", "what": "Binding of C₅H₇O₂⁻, to give Cu(II) with 1 × acetylacetonate, at a net charge of +1", "ligand": {"name": "acetylacetonate", "as_a_neutral_molecule": "C₅H₈O₂", "SMILES_without_its_movable_protons,_and_with_its_donors_numbered": "CC(=[O:1])[CH-:3]C(C)=[O:2]"}, "about": "An equilibrium in water at 25 °C and infinite dilution, of the sort that decides what wet etches, cleans and polishes dissolve and keep in solution. A complex here has one central atom, and is given in its lowest form found, with whatever number of bound waters that has. Ions and ligands are crossed to fill series, so many of these species would really precipitate, polymerise or react further, or form too slowly to be seen, and none of that is considered.", "series": ["Binding of C₅H₇O₂⁻, to give M(II) with 1 × acetylacetonate, at a net charge of +1", "Binding of L, with a charge of −1, to give Cu(II) with 1 × L, at a net charge of +1", "Binding of C₅H₇O₂⁻, to give Cu(II) with n × acetylacetonate, at a net charge of +2 − n"], "method": {"solvent": "There are two models of the water, both inside a continuum. The fuller one gives each solute 12 explicit outer waters, beyond any that are bound to its centre. The other has no outer waters. The continuum has no hydrogen bonds, and hydrates small or highly charged ions too weakly, so without outer waters a reaction that neutralises charge is often too favourable by many powers of ten.", "structures": "The learned potential OrbMol-v2, with a cheap continuum and corrections from DFT, searched the number of bound waters, the donors, the protons' places, the shape and the conformation. The lowest forms were then relaxed in B3LYP-D4 by PySCF, in C-PCM water with SMD's radii, with def2-SVP on H to F, def2-TZVP on heavier atoms (less the main groups' f functions), and diffuse functions on N, chalcogens and halogens. They were ranked by their free energy in ωB97M-V, the main method, less 8 kJ/mol for each bound water, which is our estimate of its gain from outer waters. The lowest was given outer waters, as were any close second and any likely form with one or two more bound waters, which may last only among outer ones. The lowest of those was then taken, by that method and the potential's vibrations, or by DFT's own where those were in doubt. It's used in every method. The model with no outer waters uses the form from which that cluster was begun, which needn't be its own lowest. Except under its clusters, a species is described below as it is with no outer waters.", "outer_waters": "The learned potential searched about 250 arrangements of the outer waters on that form, and B3LYP-D4 relaxed the whole of the likeliest cluster in which the solute keeps its protons and ligands. Its vibrations are from one-sided differences of DFT's forces, less the potential's estimate of their anharmonic error. A solute X has the chemical potential of X(H₂O)₁₂, less that of (H₂O)₁₂ at a twelfth of the liquid's concentration. One minimum so stands for the liquid's many arrangements. Bound waters may come off as it relaxes, which leaves more than 12 outer ones, and those further ones are subtracted at water's own chemical potential. The solute's conformation isn't searched again among the waters, so it may keep an inner hydrogen bond that they would really open. A free ligand, or an ion with only water's ligands, usually has the mean of two or three independent searches. Any CCSD(T) value with outer waters is ωB97M-V's, plus what CCSD(T) changes in the reaction without them, in which each proton is for this counted as H₃O⁺ less H₂O. There is none if a species has another form among the waters.", "free_energies": "All methods share the terms for nuclear motion: a rigid rotor with B3LYP-D4's unscaled harmonic vibrations, from differences of its forces, with Grimme's free-rotor entropy for modes under about 100 cm⁻¹. Small imaginary wavenumbers, which waters' nearly free turns often give, count as real. The terms include the spin's multiplicity and the symmetry number, which for a complex and its clusters is that of its donors on the nearest ideal polyhedron, halved if it's chiral and its ligand isn't. A linear complex has the whole molecule's, if that is larger. Other forms, conformers and orbital degeneracy aren't counted. Solutes are at 1 mol/L, and water is the pure liquid.", "energies": "Final energies are single points by PySCF, in the def2-TZVPD basis with density fitting, in SMD's continuum of water at 25 °C, with SMD18's radii for Br and I and at least 2 Å for each metal. Elements past Kr have def2's scalar-relativistic core potentials, and there is no other relativity, no spin–orbit coupling and no counterpoise correction. The second continuum is C-PCM, with 1.2 times the van der Waals radii (1.32 Å for H, and at least 2.4 Å for metals) and no surface tensions. The values in a vacuum are on the same structures. There most ions with two or more negative charges don't bind their last electrons, which only the basis holds in. Open shells are unrestricted. Several fillings of the centre's open shell were tried where its levels lie close.", "water": "With outer waters, a water molecule's chemical potential is the step from (H₂O)₁₂ to (H₂O)₁₃, by the means of about 16 searches of each. Without them, it's that of one molecule in the continuum, at 55.34 mol/L.", "properties": "Charges, spins and Wiberg's bond orders are of ωB97M-V's orbitals in SMD, in intrinsic atomic orbitals that are built on the free atoms' Hartree–Fock orbitals. The frontier levels are that calculation's too, where the lowest empty one is often a diffuse state, and the dipole is about the centre of mass.", "tests": "Of 464 species that were searched again with twice the starts, 13 came out over 14 kJ/mol lower with outer waters, which is 2.5 powers of ten in a constant, and 13 as much higher. The largest fall was 25 kJ/mol. Of 925 searches of outer waters on ions that had several, 1 ended over 25 kJ/mol above their middle one, or the lower of two. Such a stray is left out, but wouldn't be noticed in a complex with a ligand, which nearly always has only one. In 189 reactions with no outer waters, ωB97M-V/def2-QZVPPD was 2.9 kJ/mol from the main method on average (4.2% of their free energies' mean size). In 189 reactions with no outer waters, ωB97M-V by Psi4 was 0.9 kJ/mol from the main method on average (1.3% of their free energies' mean size).", "runs": "The runs below include those on rival forms, whose warnings needn't apply to the forms that are used."}, "results": [{"model": "with 12 outer waters", "equation": "[Cu(H₂O)₆]²⁺ + C₅H₇O₂⁻ ⇌ [Cu(C₅H₇O₂)(H₂O)₄]⁺ + 2 H₂O", "known_error": "Against 553 binding constants that were measured, or follow from measured constants, ωB97M-V's values with 12 outer waters were 2.5 powers of ten off on average (50% of their mean size), with a mean error of +1.8. The other methods' average misses were: PBE0-D3(BJ) 3.3, r²SCAN-D4 2.9, CCSD(T) 2.5 (on 131). Between like-charged cases that differ only in the ion or the ligand, the 2741 changes were off by 67% of their measured mean size, and 92% of the 1754 of a power of ten or more had the right sign. Within one oxidation state, the 2708 changes were off by 67% of their measured mean size, and 92% of the 1736 of a power of ten or more had the right sign. The check of ωB97M-V, whose marks were 2 powers of ten, 50% and 85%, was missed. For the 172 with a ligand that we class, like this one, as binding by two donors, the mean error was +2.3, with a standard deviation of 1.8. For the 137 with this case's charges, the mean error was +1.3, with a standard deviation of 2.0. For the 59 with this ion, the mean error was +2.8, with a standard deviation of 2.0. For the 27 with this ligand, the mean error was +2.8, with a standard deviation of 1.5.", "scatter": "Independent searches of one solute's outer waters scatter by about 6 kJ/mol, which here is a standard deviation of about 1.3 in the value.", "log₁₀ K of binding": {"ωB97M-V": 11.8, "PBE0-D3(BJ)": 12.9, "r²SCAN-D4": 13.4}, "agreement": "The 3 methods agree in sign, and span 1.6, or 14% of ωB97M-V's value. They share the structures and the model of the water, whose errors aren't in that spread."}, {"model": "with no outer waters", "equation": "[Cu(H₂O)₆]²⁺ + C₅H₇O₂⁻ ⇌ [Cu(C₅H₇O₂)(H₂O)₄]⁺ + 2 H₂O", "known_error": "Against 553 binding constants that were measured, or follow from measured constants, ωB97M-V's values with no outer waters were 9.3 powers of ten off on average (185% of their mean size), with a mean error of +9.3. The other methods' average misses were: PBE0-D3(BJ) 10.0, r²SCAN-D4 10.1, LC-ωPBE-D3(BJ) 10.4, CCSD(T) 9.1 (on 188). Between like-charged cases that differ only in the ion or the ligand, the 2741 changes were off by 121% of their measured mean size, and 93% of the 1754 of a power of ten or more had the right sign. Within one oxidation state, the 2708 changes were off by 120% of their measured mean size, and 93% of the 1736 of a power of ten or more had the right sign. The check of ωB97M-V, whose marks were 2 powers of ten, 50% and 85%, was missed. For the 172 with a ligand that we class, like this one, as binding by two donors, the mean error was +9.8, with a standard deviation of 4.6. For the 137 with this case's charges, the mean error was +7.7, with a standard deviation of 4.2. For the 59 with this ion, the mean error was +9.6, with a standard deviation of 5.4. For the 27 with this ligand, the mean error was +10.1, with a standard deviation of 3.0.", "log₁₀ K of binding": {"ωB97M-V": 20.0, "PBE0-D3(BJ)": 20.6, "r²SCAN-D4": 22.3, "LC-ωPBE-D3(BJ)": 21.6}, "agreement": "The 4 methods agree in sign, and span 2.3, or 12% of ωB97M-V's value. They share the structures and the model of the water, whose errors aren't in that spread.", "in_another_continuum": {"ωB97M-V in C-PCM": 25.4}}], "free_energy's_parts_kJ_per_mol": {"ωB97M-V energy in a vacuum": -941.8, "ωB97M-V SMD solvation": 844.9, "B3LYP-D4 nuclear motion, with spin and symmetry": -17.3, "total with no outer waters": -114.1, "ωB97M-V change to the model with outer waters": 46.5, "total with 12 outer waters": -67.6}, "species": [{"species": "[Cu(H₂O)₆]²⁺", "spin": "doublet", "spins_tried": ["doublet"], "ωB97M-V_⟨S²⟩": 0.751, "coordination_number": 6, "shape": "octahedral", "bonds_to_the_centre": [{"donor": "H₂O", "B3LYP-D4_lengths_Å": [2.022, 2.025, 2.027, 2.028, 2.302, 2.309], "ωB97M-V_bond_orders": [0.18, 0.18, 0.18, 0.18, 0.07, 0.07]}], "ωB97M-V_charges_e": {"Cu": 1.49, "H₂O, on average": 0.09}, "ωB97M-V_spin_on_the_centre": 0.81, "most_positive_proton": {"on": "O", "ωB97M-V_charge_e": 0.442, "B3LYP-D4_bond_length_Å": 0.973}, "ωB97M-V_levels_eV": {"highest filled": -11.1, "lowest empty": -1.126}, "ωB97M-V_dipole_D": 3.8, "ωB97M-V_SMD_solvation_energy_kJ_per_mol": -919.8, "B3LYP-D4_zero_point_energy_kJ_per_mol": 385.2, "B3LYP-D4_symmetric_stretch_of_the_bonds_to_the_centre_cm⁻¹": 373, "symmetry_number": 24, "searched": {"relaxations by the learned potential": 264, "constitutions ranked by DFT": 8, "forms that DFT began to relax": 6}, "other_forms": [{"form": "[Cu(H₂O)₅]²⁺", "spin": "doublet", "shape": "square pyramidal", "donors": {"H₂O": 5}, "free_energy_above_it_with_no_outer_waters_kJ_per_mol": {"ωB97M-V": 5.5, "PBE0-D3(BJ)": 2.9, "r²SCAN-D4": 5.8, "LC-ωPBE-D3(BJ)": -0.2}}, {"form": "[Cu(H₂O)₄]²⁺", "spin": "doublet", "shape": "square planar", "donors": {"H₂O": 4}, "free_energy_above_it_with_no_outer_waters_kJ_per_mol": {"ωB97M-V": 33.1, "PBE0-D3(BJ)": 29.0, "r²SCAN-D4": 35.6, "LC-ωPBE-D3(BJ)": 23.6}}], "its_clusters_with_outer_waters": [{"hydrogen_bonds_given_to_the_outer_waters": 12, "hydrogen_bonds_taken_from_them": 5, "ωB97M-V_charge_on_them_e": 0.58, "B3LYP-D4_bonds_to_the_centre_Å": {"H₂O": [2.018, 2.023, 2.03, 2.035, 2.403, 2.435]}, "ωB97M-V_chemical_potential_less_that_with_no_outer_waters_kJ_per_mol": -25.5}, {"hydrogen_bonds_given_to_the_outer_waters": 12, "hydrogen_bonds_taken_from_them": 4, "ωB97M-V_charge_on_them_e": 0.6, "B3LYP-D4_bonds_to_the_centre_Å": {"H₂O": [1.963, 1.994, 2.066, 2.082, 2.33, 2.508]}, "ωB97M-V_chemical_potential_less_that_with_no_outer_waters_kJ_per_mol": -27.8}, {"hydrogen_bonds_given_to_the_outer_waters": 12, "hydrogen_bonds_taken_from_them": 4, "ωB97M-V_charge_on_them_e": 0.62, "B3LYP-D4_bonds_to_the_centre_Å": {"H₂O": [2.004, 2.019, 2.022, 2.033, 2.425, 2.428]}, "ωB97M-V_chemical_potential_less_that_with_no_outer_waters_kJ_per_mol": -25.9}]}, {"species": "C₅H₇O₂⁻", "spin": "singlet", "ωB97M-V_most_negative_donor's_charge_e": -0.73, "ωB97M-V_levels_eV": {"highest filled": -7.917, "lowest empty": 1.159}, "ωB97M-V_dipole_D": 3.38, "ωB97M-V_SMD_solvation_energy_kJ_per_mol": -252.1, "B3LYP-D4_zero_point_energy_kJ_per_mol": 285.4, "symmetry_number": 1, "searched": {"relaxations by the learned potential": 176, "constitutions ranked by DFT": 1, "forms that DFT began to relax": 3}, "its_clusters_with_outer_waters": [{"hydrogen_bonds_given_to_the_outer_waters": 0, "hydrogen_bonds_taken_from_them": 6, "ωB97M-V_charge_on_them_e": -0.41, "ωB97M-V_chemical_potential_less_that_with_no_outer_waters_kJ_per_mol": -14.3}, {"hydrogen_bonds_given_to_the_outer_waters": 0, "hydrogen_bonds_taken_from_them": 5, "ωB97M-V_charge_on_them_e": -0.37, "ωB97M-V_chemical_potential_less_that_with_no_outer_waters_kJ_per_mol": -11.1}, {"hydrogen_bonds_given_to_the_outer_waters": 0, "hydrogen_bonds_taken_from_them": 5, "ωB97M-V_charge_on_them_e": -0.37, "ωB97M-V_chemical_potential_less_that_with_no_outer_waters_kJ_per_mol": -7.1}]}, {"species": "[Cu(C₅H₇O₂)(H₂O)₄]⁺", "spin": "doublet", "spins_tried": ["doublet"], "ωB97M-V_⟨S²⟩": 0.752, "coordination_number": 6, "shape": "octahedral", "opposite_each_other": ["H₂O and H₂O", "H₂O and carbonyl O of C₅H₇O₂", "H₂O and carbonyl O of C₅H₇O₂"], "bonds_to_the_centre": [{"donor": "carbonyl O of C₅H₇O₂", "B3LYP-D4_lengths_Å": [1.937, 1.937], "ωB97M-V_bond_orders": [0.25, 0.25]}, {"donor": "H₂O", "B3LYP-D4_lengths_Å": [2.058, 2.067, 2.417, 2.419], "ωB97M-V_bond_orders": [0.15, 0.14, 0.06, 0.06]}], "ωB97M-V_charges_e": {"Cu": 1.41, "C₅H₇O₂": -0.66, "H₂O, on average": 0.06}, "ωB97M-V_spin_on_the_centre": 0.75, "most_positive_proton": {"on": "O", "ωB97M-V_charge_e": 0.437, "B3LYP-D4_bond_length_Å": 0.972}, "ωB97M-V_levels_eV": {"highest filled": -8.964, "lowest empty": -0.42}, "ωB97M-V_dipole_D": 4.35, "ωB97M-V_SMD_solvation_energy_kJ_per_mol": -265.3, "B3LYP-D4_zero_point_energy_kJ_per_mol": 544.1, "symmetry_number": 2, "searched": {"relaxations by the learned potential": 660, "constitutions ranked by DFT": 71, "forms that DFT began to relax": 11}, "other_forms": [{"form": "[Cu(C₅H₇O₂)(H₂O)₃]⁺", "spin": "doublet", "shape": "square pyramidal", "donors": {"carbonyl O of C₅H₇O₂": 2, "H₂O": 3}, "free_energy_above_it_with_no_outer_waters_kJ_per_mol": {"ωB97M-V": -3.0, "PBE0-D3(BJ)": -5.8, "r²SCAN-D4": -3.8, "LC-ωPBE-D3(BJ)": -8.0}}, {"form": "[Cu(C₅H₇O₂)(H₂O)₂]⁺", "spin": "doublet", "shape": "square planar", "donors": {"carbonyl O of C₅H₇O₂": 2, "H₂O": 2}, "free_energy_above_it_with_no_outer_waters_kJ_per_mol": {"ωB97M-V": 5.0, "PBE0-D3(BJ)": -0.6, "r²SCAN-D4": 4.4, "LC-ωPBE-D3(BJ)": -4.5}}], "B3LYP-D4_harmonic_wavenumbers_cm⁻¹": "72i 28 33 46 61 70 72 74 81 92 95 110 118 147 152 158 160 168 186 218 238 260 266 291 339 342 345 350 427 449 462 489 572 594 604 621 677 685 809 959 962 1025 1030 1037 1042 1217 1294 1354 1358 1380 1421 1422 1430 1444 1548 1574 1577 1578 1583 1592 3037 3037 3112 3112 3161 3161 3225 3741 3744 3765 3766 3815 3819 3843 3845", "B3LYP-D4_atoms_Å": "Cu 0.000 0.000 0.000; C 1.605 -0.703 -3.851; C 1.406 -0.064 -2.503; O 0.484 -0.586 -1.782; C 2.208 1.026 -2.123; C 2.123 1.712 -0.898; C 3.043 2.871 -0.627; O 1.302 1.433 0.045; H 2.400 -0.216 -4.429; H 0.659 -0.658 -4.416; H 1.850 -1.768 -3.713; H 2.954 1.370 -2.837; H 2.440 3.773 -0.434; H 3.730 3.062 -1.461; H 3.623 2.667 0.288; O -1.799 1.388 -0.830; O -0.550 0.527 1.912; O -1.437 -1.481 0.125; O 1.518 -1.632 0.936; H -1.733 1.420 -1.797; H -1.676 2.309 -0.550; H -0.327 1.450 2.121; H -1.503 0.443 2.083; H -2.302 -1.151 -0.172; H -1.238 -2.231 -0.460; H 2.377 -1.547 0.493; H 1.708 -1.445 1.868", "forms_compared_with_outer_waters": {"about": "Each is from its own search, and as DFT left it. Their free energies are by ωB97M-V and the learned potential's vibrations, and are unsure by about 10 kJ/mol. ", "forms": [{"form": "[Cu(C₅H₇O₂)(H₂O)₄]⁺", "spin": "doublet", "shape": "octahedral", "donors": {"carbonyl O of C₅H₇O₂": 2, "H₂O": 4}, "free_energy_kJ_per_mol": 0}, {"form": "[Cu(C₅H₇O₂)(H₂O)₃]⁺", "spin": "doublet", "shape": "square pyramidal", "donors": {"carbonyl O of C₅H₇O₂": 2, "H₂O": 3}, "free_energy_kJ_per_mol": 5}]}, "its_clusters_with_outer_waters": [{"hydrogen_bonds_given_to_the_outer_waters": 7, "hydrogen_bonds_taken_from_them": 5, "ωB97M-V_charge_on_them_e": 0.23, "B3LYP-D4_bonds_to_the_centre_Å": {"carbonyl O of C₅H₇O₂": [1.964, 1.964], "H₂O": [2.021, 2.044, 2.413, 2.523]}, "ωB97M-V_chemical_potential_less_that_with_no_outer_waters_kJ_per_mol": -8.8}], "the_first_cluster's_B3LYP-D4_atoms_Å": "Cu 0.000 0.000 0.000; C 1.966 -0.853 -3.694; C 1.621 -0.130 -2.421; O 0.655 -0.631 -1.741; C 2.357 1.006 -2.048; C 2.150 1.762 -0.885; C 3.001 2.972 -0.616; O 1.261 1.505 0.003; H 2.703 -0.305 -4.293; H 1.051 -1.020 -4.283; H 2.376 -1.845 -3.440; H 3.150 1.331 -2.721; H 2.353 3.863 -0.562; H 3.764 3.123 -1.388; H 3.484 2.863 0.368; O -1.733 1.510 -1.038; O -0.702 0.629 1.814; O -1.341 -1.512 -0.050; O 1.510 -1.380 1.279; H -1.520 1.803 -1.936; H -1.799 2.336 -0.494; H -0.481 1.580 1.961; H -1.679 0.526 1.981; H -2.273 -1.184 -0.076; H -1.233 -2.087 0.756; H 2.021 -1.988 0.694; H 2.171 -0.774 1.690; O 1.876 2.045 4.077; H 2.239 2.426 4.891; H 1.304 1.289 4.354; O 3.341 0.410 2.344; H 2.911 1.033 2.974; H 4.045 -0.014 2.858; O 0.405 3.127 2.004; H 0.904 2.701 1.269; H 0.922 2.915 2.815; O 2.755 -3.144 -0.437; H 3.008 -3.974 -0.006; H 1.955 -3.364 -0.975; O -3.699 -0.210 -0.283; H -3.161 0.494 -0.716; H -4.452 -0.432 -0.879; O 0.284 -0.190 4.265; H 0.012 0.001 3.336; H 0.919 -0.920 4.191; O -0.644 -2.922 2.105; H 0.187 -2.397 2.053; H -1.161 -2.536 2.850; O 0.442 -3.382 -1.921; H -0.280 -3.687 -1.352; H 0.372 -2.399 -1.902; O -3.299 0.201 2.329; H -3.626 0.053 1.405; H -3.803 0.952 2.677; O -2.169 -1.682 4.100; H -2.658 -1.065 3.514; H -1.397 -1.158 4.397; O -5.848 -0.913 -1.850; H -6.374 -0.160 -2.163; H -5.610 -1.395 -2.658; O -1.968 3.649 0.652; H -1.165 3.611 1.214; H -1.958 4.531 0.252"}], "run_times": ["a search by a learned potential (OrbMol-v2, with a cheap continuum), with single points by B3LYP-D4 in C-PCM water in PySCF, 3 runs (3 to 19 atoms): 18 to 197 s each on 8 vCPUs (AMD EPYC).", "relaxation of the likeliest forms by B3LYP-D4 in C-PCM water, in PySCF, 2 runs (18 to 19 atoms): 597 to 629 s each on 8 vCPUs (AMD EPYC).", "a search by a learned potential (OrbMol-v2, with a cheap continuum), with single points and forces by B3LYP-D4 in C-PCM water in PySCF (19 atoms): 230 s on 8 vCPUs (AMD EPYC).", "relaxation of the likeliest forms by B3LYP-D4 in C-PCM water, in PySCF, 2 runs (3 to 14 atoms): 17 to 129 s each on 4 vCPUs (AMD EPYC).", "vibrations by B3LYP-D4 in C-PCM water, in PySCF, 2 runs (3 to 14 atoms): 5 to 218 s each on 4 vCPUs (AMD EPYC).", "def2-TZVPD single points in PySCF, in four functionals in SMD water, and in ωB97M-V also in C-PCM and a vacuum, 12 runs (3 to 27 atoms): 11 to 1,856 s each on 4 vCPUs (AMD EPYC, Intel Xeon).", "vibrations by B3LYP-D4 in C-PCM water, in PySCF, 6 runs (13 to 27 atoms): 98 to 1,422 s each on 16 vCPUs (AMD EPYC, Intel Xeon).", "a search of outer waters by a learned potential (OrbMol-v2, with a cheap continuum), 8 runs (50 to 63 atoms): 794 to 1,315 s each on 32 vCPUs (AMD EPYC).", "relaxation with outer waters by B3LYP-D4 in C-PCM water, in PySCF, 6 runs (50 to 55 atoms): 524 to 1,263 s each on 16 vCPUs (AMD EPYC).", "vibrations with outer waters by B3LYP-D4 in C-PCM water, in PySCF, 20 runs (50 to 63 atoms): 952 to 2,693 s each on 32 vCPUs (AMD EPYC, Intel Xeon).", "def2-TZVPD single points in PySCF, in three functionals in SMD water, 6 runs (50 to 55 atoms): 1,127 to 1,498 s each on 16 vCPUs (AMD EPYC).", "a search by a learned potential (OrbMol-v2, with a cheap continuum), with single points by B3LYP-D4 in C-PCM water in PySCF (30 atoms): 479 s on 16 vCPUs (Intel Xeon).", "relaxation of the likeliest forms by B3LYP-D4 in C-PCM water, in PySCF (27 atoms): 1,065 s on 16 vCPUs (Intel Xeon).", "a search by a learned potential (OrbMol-v2, with a cheap continuum), with single points and forces by B3LYP-D4 in C-PCM water in PySCF, 2 runs (30 atoms): 732 to 815 s each on 16 vCPUs (AMD EPYC).", "relaxation with outer waters by B3LYP-D4 in C-PCM water, in PySCF, 2 runs (60 to 63 atoms): 1,209 to 1,559 s each on 32 vCPUs (AMD EPYC).", "def2-TZVPD single points in PySCF, in three functionals in SMD water, 2 runs (60 to 63 atoms): 1,490 to 1,578 s each on 32 vCPUs (AMD EPYC, Intel Xeon)."]}